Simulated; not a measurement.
{"formula": "ScPt2ZnGa2", "space_group": "P-3m1", "property": "plasma frequency and Fermi velocity", "method": {"name": "r²SCAN", "program": "The DFT code and BoltzTraP2 26.3.1", "known_error": "In our tests on 28 metals, its plasma frequencies missed the measured ones by 13% in the median and were mostly too high, most of all in the magnets Fe and FeSn, at 1.7 and 2.6 times the measured."}, "notes": ["BoltzTraP2 interpolated the bands from 231 irreducible k-points. The sums over the Fermi surface are at 300 K, without spin–orbit coupling. The plasma frequency is Drude's, unscreened. All electrons are taken to have one mean free path λ, which isn't calculated. Correlations that make electrons heavier are left out."], "values": {"plasma_frequency_eV": 6.07, "rms_fermi_velocity_1e5_m_per_s": 7.45, "resistivity_times_mean_free_path_1e-16_ohm_m2": 10.4, "lowest_plasma_frequency_eV": 5.55, "highest_plasma_frequency_eV": 6.32, "resistivity_times_mean_free_path_along_best_axis_1e-16_ohm_m2": 9.99, "resistivity_times_mean_free_path_along_worst_axis_1e-16_ohm_m2": 11.4}, "structure": {"cell": {"a": 4.332, "c": 5.937}, "sites": [["Sc", "1a", 0, 0, 0], ["Pt", "2d", "1/3", "2/3", 0.2668], ["Zn", "1b", 0, 0, 0.5], ["Ga", "2d", "1/3", "2/3", 0.7284]], "relaxed_in": "r²SCAN", "starting_structure": "a calculated one from the Alexandria database"}, "ground_state": {"method": "r²SCAN", "program": "dft", "energy_above_hull_meV_per_atom": 75, "magnetic_order": "none"}, "notes_on_the_results": {"notes": ["The plasma frequency is 6.32 eV in the ab plane and 5.55 along c, with a root mean square of 6.07. On their own k-mesh, these sums have 0.41 states per eV and atom at the Fermi level.", "The resistivity times λ is 9.99 × 10⁻¹⁶ Ω m² in the ab plane and 11.4 along c, with a harmonic mean of 10.4."]}, "run_times": {"this_property": ["r²SCAN single point with band energies, 3 runs (6 atoms, 486 k-points): from 11 s (bands at 98 k-points) to 28 s (bands at 320 k-points) on 4 vCPUs (AMD EPYC), summing to 56 s.", "BoltzTraP2, band interpolation and Boltzmann transport, 2 runs (6 atoms, 6 bands): 13 s (231 irreducible k-points) and 16 s (98 irreducible k-points) on 4 vCPUs (Intel Xeon).", "Together these used 5.7 vCPU-minutes."]}}